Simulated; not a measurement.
{"material": "amorphous SiO₂/largely crystalline HfO₂ with an oxide layer of 75% Sm and 25% Zr", "family": "dipole layers between amorphous silica and largely crystalline hafnia", "design": {"dopant": "Zr", "codopant": "Sm", "share": 75}, "added_cations_1e14_per_cm2": {"Sm": 5.44, "Zr": 1.81}, "method": "Learned potentials made this structure. NEP89 quenched the two films, and PET-MAD relaxed them, and then, with every mass set to 25 u, melted the middle of the stack at 5000 K, held it at 3200 K for 4.5 ps, cooled it to 1400 K in 9 ps and then to 100 K, and relaxed it. r²SCAN in our DFT code at 500 eV (PAW, Γ point, dipole correction) then relaxed it for up to 12 steps, towards 0.12 eV/Å. Atoms tagged 0 stayed where the potentials put them, and those tagged 2 moved as one body. The undoped stacks' and crystalline oxides' values were calculated beforehand in our DFT code, with the same PAW files. A threshold shift is the vacuum step of a blank, which is the same stack with a layer of HfO₂, less this stack's. The learned potential is poor for open 4f shells, so it melted Y in place of Sm, and only the DFT relaxation tells the two apart. There Sm is trivalent, with its 4f electrons held in the core, so their levels are left out of the gap.", "check_against_measurements": "This method missed its check: for six elements, differences between mean shifts were 0.32 V off, where 0.25 was allowed and predicting no change gives 0.44. That supports a large change's direction, and not its size. The other quantities are unchecked. No measured shift was compared for Sm. No measured shift was compared for Zr.", "limits": "There is no silicon channel, gate metal or fixed charge, and the layer was put at the interface by hand. The potentials have no explicit long-range electrostatics. PET-MAD's energies favour large dipoles more than r²SCAN's do, so it probably exaggerates differences between layers. The slab's free faces can set its gap. The melt's height is fixed by an assumed volume for each oxide, which the added thickness mostly repeats.", "note": "This is one small glass. Its step scatters from glass to glass by 0.6 to 1.2 V, depending on the layer, so only the mean of many is a prediction. A state's shares are as our DFT code divides it among the atoms, and another division would give other shares.", "caution": "Some of these results are doubtful; see the notes after them.", "zero_of_the_shifts": "The blank only adds HfO₂ to HfO₂, which should shift nothing, yet its vacuum step lies 0.26 ± 0.05 V from that of the stack with no layer, for an unknown cause. So the zero of these shifts is unsure by about that much, and those from the blank were mostly more negative than the measured ones.", "threshold_shift_of_all_cells_V": {"mean": -0.406, "standard_error": 0.067, "cells": 128, "mean_from_the_stack_with_no_layer": -0.142}, "r2SCAN": {"vacuum_step_hafnia_less_silica_eV": -0.295, "slab_gap_eV": 4.077, "highest_filled_state_shares": {"Si": 0.0, "O": 0.95, "Hf": 0.05, "Sm": 0.0, "Zr": 0.0}, "lowest_empty_state_shares": {"Si": 0.09, "O": 0.54, "Hf": 0.07, "Sm": 0.29, "Zr": 0.01}, "threshold_shift_V": -1.847, "largest_force_left_eV_per_angstrom": 0.111, "dopants": {"Sm": {"effective_coordination_number": 5.1, "oxygen_bond_angstrom": 2.319, "share_of_its_oxygens_on_Si": 0.5, "share_of_its_oxygens_on_Hf": 0.58}, "Zr": {"effective_coordination_number": 5.21, "oxygen_bond_angstrom": 2.096, "share_of_its_oxygens_on_Si": 0.2, "share_of_its_oxygens_on_Hf": 0.8}}, "Si_O_Si_bridges": 42, "oxygens_on_one_Si": 12, "O_O_bonds": 0}, "structure_from_the_learned_potentials": {"cell_angstrom": [10.5, 10.5, 30.0], "elements": "Si Si O O O Si O Si Si O O Si O O Si O O O O O O Si O O Si Si Si Si O O O Si O O O O Si O Si O O O O O Si O O O Si O O Si O Si O O Si O O O Si O Si O O O O O Si O Si O Hf O Hf O O O O O O O O O Hf Hf Hf Hf O O O O O O O Hf Hf Hf O O O O O Hf Hf O O O O Hf O Hf O O O Hf O Hf Hf O Hf O O Hf O O O O Hf Hf Hf O Hf O O O O O Hf O Hf O O O O O O O O O Sm Sm O Sm Zr O O O Sm Sm O O Zr Sm O", "tags": "110100111011100001001011010000100110001000000011011111000101111100111011111111111121212121222112112221222221222212122122121212212121112121111222111111111111111111111", "positions_angstrom": [[6.542, 5.182, 13.295], [5.756, 7.536, 9.84], [6.332, 1.3, 5.493], [7.812, 5.297, 18.742], [5.314, 8.679, 8.7], [4.929, 1.329, 6.347], [5.514, 2.058, 11.348], [8.337, 4.311, 10.829], [2.7, 10.186, 13.439], [9.841, 3.925, 7.22], [8.284, 2.78, 11.524], [0.126, 10.268, 11.887], [1.05, 3.345, 11.722], [1.359, 10.039, 5.74], [8.41, 9.022, 7.687], [3.289, 8.158, 5.92], [5.456, 6.79, 6.716], [7.236, 5.081, 11.754], [3.045, 9.826, 7.932], [9.927, 9.384, 7.258], [4.468, 6.605, 10.314], [8.284, 3.799, 7.682], [2.914, 2.117, 10.389], [5.882, 4.188, 16.554], [10.483, 0.13, 6.385], [6.155, 8.155, 17.977], [7.74, 1.018, 6.267], [6.879, 6.454, 7.411], [4.402, 2.863, 6.427], [0.426, 1.409, 7.255], [0.555, 0.821, 10.731], [3.821, 6.833, 6.699], [3.861, 0.31, 5.656], [7.038, 1.434, 16.435], [9.078, 3.758, 16.846], [8.003, 7.577, 7.082], [0.567, 2.962, 7.646], [3.082, 6.84, 8.177], [1.295, 2.258, 10.518], [7.867, 2.301, 7.254], [8.279, 9.181, 9.279], [9.19, 0.723, 5.514], [6.716, 6.516, 9.03], [3.444, 5.372, 6.072], [4.472, 10.071, 8.706], [1.948, 3.514, 7.072], [1.798, 0.495, 14.614], [4.315, 10.452, 10.265], [2.856, 9.693, 6.302], [6.414, 6.708, 13.755], [10.11, 0.763, 13.117], [3.365, 5.787, 9.368], [6.677, 8.252, 11.018], [0.162, 0.292, 14.619], [8.104, 3.951, 9.273], [0.556, 2.949, 9.264], [3.469, 4.04, 7.022], [1.216, 6.537, 15.61], [7.447, 10.14, 7.049], [7.617, 4.406, 14.368], [7.026, 1.694, 11.883], [3.509, 0.867, 12.622], [0.933, 4.985, 11.318], [9.795, 5.032, 11.017], [3.98, 4.497, 8.527], [5.157, 0.792, 7.88], [1.974, 5.316, 10.071], [9.412, 9.234, 11.554], [4.084, 1.28, 11.162], [7.414, 4.981, 6.986], [7.928, 9.319, 10.821], [1.489, 9.593, 12.458], [7.541, 5.253, 16.714], [9.632, 5.498, 20.496], [7.816, 6.659, 20.358], [1.009, 10.114, 19.571], [0.332, 7.76, 18.586], [4.752, 8.232, 18.815], [2.644, 5.155, 20.667], [0.59, 4.928, 18.452], [5.823, 2.77, 20.845], [9.302, 10.052, 17.466], [2.381, 9.494, 24.498], [5.99, 7.427, 20.909], [2.379, 2.81, 22.973], [3.972, 3.526, 20.244], [5.878, 8.059, 22.979], [1.068, 6.261, 20.055], [4.129, 6.656, 22.493], [9.136, 0.344, 20.348], [9.38, 9.49, 24.503], [7.628, 9.178, 22.686], [2.378, 1.434, 24.445], [9.473, 2.782, 20.836], [4.321, 1.563, 16.005], [4.131, 0.145, 24.07], [5.383, 0.588, 17.467], [7.407, 1.514, 20.368], [2.379, 6.684, 24.448], [0.629, 9.177, 22.683], [0.632, 6.657, 22.492], [9.224, 7.998, 20.85], [0.629, 3.928, 22.68], [5.879, 2.811, 22.973], [7.63, 0.143, 24.071], [2.377, 4.242, 24.5], [7.628, 6.658, 22.492], [5.156, 4.326, 13.462], [4.128, 1.406, 22.489], [7.63, 5.394, 24.072], [0.632, 1.406, 22.487], [9.379, 2.81, 22.973], [6.35, 0.389, 19.198], [5.88, 4.239, 24.502], [7.572, 8.157, 18.821], [4.129, 5.394, 24.074], [7.63, 1.406, 22.488], [9.563, 9.235, 19.275], [0.63, 5.393, 24.071], [9.38, 6.681, 24.446], [8.862, 1.5, 17.214], [4.13, 3.928, 22.685], [2.278, 4.012, 16.23], [9.379, 8.06, 22.977], [7.983, 2.507, 18.764], [4.132, 9.18, 22.682], [9.379, 1.43, 24.442], [4.948, 5.173, 19.482], [2.38, 8.06, 22.976], [0.56, 1.422, 20.349], [0.63, 0.145, 24.069], [1.816, 9.072, 16.824], [4.134, 6.775, 20.324], [1.452, 5.879, 12.503], [5.879, 9.488, 24.507], [0.296, 4.16, 14.492], [9.38, 4.24, 24.5], [2.255, 2.474, 20.784], [0.315, 4.879, 16.35], [2.764, 6.736, 18.598], [9.413, 3.993, 19.15], [5.88, 1.428, 24.44], [7.63, 3.928, 22.683], [5.876, 6.679, 24.448], [3.897, 6.262, 15.439], [7.16, 1.706, 13.477], [7.382, 0.285, 11.195], [0.189, 2.153, 18.443], [2.37, 7.906, 20.753], [10.033, 1.514, 15.488], [2.43, 1.874, 17.034], [9.266, 2.961, 13.756], [3.693, 3.043, 18.382], [5.805, 2.736, 14.934], [2.507, 8.911, 18.628], [6.179, 6.826, 17.012], [9.269, 6.396, 16.411], [3.506, 0.197, 18.198], [5.134, 7.849, 14.994], [3.997, 5.161, 17.343], [10.183, 9.31, 14.896], [3.695, 9.104, 13.99], [0.17, 8.03, 16.373], [2.509, 5.22, 14.214], [5.927, 9.284, 16.781]]}, "structure_after_r2SCAN": {"cell_angstrom": [10.5, 10.5, 30.0], "elements": "Si Si O O O Si O Si Si O O Si O O Si O O O O O O Si O O Si Si Si Si O O O Si O O O O Si O Si O O O O O Si O O O Si O O Si O Si O O Si O O O Si O Si O O O O O Si O Si O Hf O Hf O O O O O O O O O Hf Hf Hf Hf O O O O O O O Hf Hf Hf O O O O O Hf Hf O O O O Hf O Hf O O O Hf O Hf Hf O Hf O O Hf O O O O Hf Hf Hf O Hf O O O O O Hf O Hf O O O O O O O O O Sm Sm O Sm Zr O O O Sm Sm O O Zr Sm O", "tags": "110100111011100001001011010000100110001000000011011111000101111100111011111111111121212121222112112221222221222212122122121212212121112121111222111111111111111111111", "positions_angstrom": [[6.478, 5.094, 13.299], [5.745, 7.529, 9.84], [6.332, 1.3, 5.493], [7.762, 5.069, 18.82], [5.314, 8.679, 8.7], [4.929, 1.329, 6.347], [5.472, 2.037, 11.351], [8.302, 4.258, 10.846], [2.674, 10.112, 13.394], [9.841, 3.925, 7.22], [8.243, 2.721, 11.52], [0.094, 10.241, 11.893], [1.056, 3.356, 11.736], [1.359, 10.039, 5.74], [8.41, 9.022, 7.687], [3.289, 8.158, 5.92], [5.456, 6.79, 6.716], [7.166, 4.989, 11.747], [3.045, 9.826, 7.932], [9.927, 9.384, 7.258], [4.461, 6.598, 10.309], [8.284, 3.799, 7.682], [2.878, 2.089, 10.398], [5.864, 3.993, 16.596], [10.483, 0.13, 6.385], [6.09, 7.958, 18.093], [7.74, 1.018, 6.267], [6.879, 6.454, 7.411], [4.402, 2.863, 6.427], [0.426, 1.409, 7.255], [0.477, 0.856, 10.776], [3.821, 6.833, 6.699], [3.861, 0.31, 5.656], [6.992, 1.226, 16.486], [9.037, 3.558, 16.854], [8.003, 7.577, 7.082], [0.567, 2.962, 7.646], [3.082, 6.84, 8.177], [1.264, 2.261, 10.537], [7.867, 2.301, 7.254], [8.279, 9.181, 9.279], [9.19, 0.723, 5.514], [6.716, 6.516, 9.03], [3.444, 5.372, 6.072], [4.472, 10.071, 8.706], [1.948, 3.514, 7.072], [1.776, 0.338, 14.612], [4.282, 10.438, 10.264], [2.856, 9.693, 6.302], [6.41, 6.631, 13.712], [10.085, 0.641, 13.188], [3.352, 5.784, 9.374], [6.664, 8.232, 11.016], [0.143, 0.114, 14.668], [8.104, 3.951, 9.273], [0.556, 2.949, 9.264], [3.469, 4.04, 7.022], [1.199, 6.404, 15.786], [7.447, 10.14, 7.049], [7.525, 4.308, 14.366], [6.987, 1.642, 11.862], [3.472, 0.855, 12.641], [0.894, 4.992, 11.328], [9.757, 4.987, 11.028], [3.98, 4.497, 8.527], [5.157, 0.792, 7.88], [1.964, 5.32, 10.086], [9.378, 9.218, 11.55], [4.046, 1.256, 11.173], [7.414, 4.981, 6.986], [7.905, 9.3, 10.813], [1.48, 9.556, 12.38], [7.506, 5.072, 16.81], [9.556, 5.234, 20.596], [7.737, 6.412, 20.463], [0.929, 9.889, 19.675], [0.254, 7.552, 18.662], [4.685, 7.96, 18.917], [2.541, 4.903, 20.719], [0.523, 4.712, 18.533], [5.744, 2.505, 20.941], [9.222, 9.819, 17.547], [2.296, 9.208, 24.6], [5.915, 7.169, 21.009], [2.294, 2.524, 23.074], [3.891, 3.255, 20.338], [5.793, 7.772, 23.08], [0.979, 6.04, 20.164], [4.044, 6.369, 22.594], [9.062, 0.091, 20.457], [9.295, 9.204, 24.605], [7.544, 8.891, 22.787], [2.293, 1.148, 24.547], [9.371, 2.534, 20.927], [4.238, 1.284, 16.074], [4.046, -0.142, 24.172], [5.325, 0.446, 17.61], [7.362, 1.308, 20.467], [2.294, 6.398, 24.55], [0.544, 8.891, 22.784], [0.547, 6.37, 22.593], [9.165, 7.728, 20.937], [0.544, 3.641, 22.782], [5.794, 2.524, 23.074], [7.545, -0.143, 24.173], [2.292, 3.956, 24.601], [7.543, 6.371, 22.594], [5.065, 4.274, 13.457], [4.043, 1.12, 22.59], [7.545, 5.108, 24.173], [0.547, 1.119, 22.589], [9.294, 2.523, 23.074], [6.33, 0.16, 19.308], [5.796, 3.952, 24.604], [7.5, 7.936, 18.946], [4.044, 5.108, 24.175], [7.546, 1.119, 22.59], [9.462, 8.998, 19.375], [0.545, 5.107, 24.172], [9.295, 6.394, 24.547], [8.801, 1.273, 17.286], [4.045, 3.642, 22.786], [2.22, 3.8, 16.304], [9.294, 7.773, 23.078], [7.922, 2.286, 18.825], [4.048, 8.894, 22.783], [9.294, 1.143, 24.543], [4.869, 4.921, 19.621], [2.296, 7.774, 23.077], [0.469, 1.171, 20.468], [0.545, -0.142, 24.17], [1.676, 9.032, 16.956], [4.054, 6.533, 20.432], [1.365, 5.897, 12.516], [5.794, 9.202, 24.608], [0.315, 4.088, 14.542], [9.295, 3.954, 24.602], [2.171, 2.213, 20.875], [0.294, 4.73, 16.446], [2.672, 6.552, 18.7], [9.362, 3.756, 19.236], [5.796, 1.142, 24.542], [7.545, 3.642, 22.784], [5.792, 6.393, 24.549], [3.876, 6.179, 15.498], [7.108, 1.546, 13.447], [7.335, 0.267, 11.112], [0.092, 1.93, 18.555], [2.279, 7.66, 20.866], [10.066, 1.31, 15.609], [2.266, 1.547, 17.106], [9.22, 2.859, 13.867], [3.681, 2.727, 18.474], [5.674, 2.532, 14.933], [2.425, 8.697, 18.743], [6.161, 6.648, 17.101], [9.215, 6.227, 16.481], [3.494, -0.069, 18.336], [5.144, 7.808, 15.022], [3.932, 4.962, 17.429], [10.164, 9.13, 14.921], [3.681, 9.02, 13.878], [0.085, 7.886, 16.472], [2.508, 5.076, 14.21], [5.877, 9.133, 16.95]]}, "notes_on_the_results": {"known_limit": "Where our DFT code holds a lanthanide's 4f shell in the core, it uses pslibrary's PAW files with an added f projector. That projector was set by agreement with VASP, so a repeat in VASP isn't wholly independent. "}, "run_times": ["melt and quench of 2 cells with the learned potential PET-MAD, 64 runs (165 atoms): 2,221 to 6,675 s each on 4 vCPUs (AMD EPYC, Intel Xeon).", "r²SCAN relaxation in our DFT code, 128 runs (165 atoms): 161 to 1,222 s each on 16 vCPUs (AMD EPYC, Intel Xeon).", "HSE06 single point in our DFT code, 4 runs (165 atoms): 526 to 1,057 s each on 16 vCPUs (AMD EPYC, Intel Xeon)."]}